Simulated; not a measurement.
{"film": "amorphous Ga₂O₃", "defect": "an oxygen vacancy", "series": "Oxygen vacancies in amorphous Ga₂O₃, from site to site", "method": "Plane-wave PAW DFT in our DFT code, at the one k-point (¼, ¼, ¼) and at the film's own fixed lattice. r²SCAN found the structures, with the middle of a smooth cutoff at 330 eV in the searches and then at 540 eV. HSE06, DD-PBE0 and HISS are single points at those structures, at 510 eV. DD-PBE0 has 1/ε∞ = 0.307 of exact exchange, by the film's calculated ε∞, and HISS is a double range-separated hybrid. An even number of electrons was relaxed without spin, and then tested for a lower magnetic state in r²SCAN, but in the hybrids only at saddles with a narrow gap. \"HSE06, relaxed\" is no single point, but has each structure converged again in HSE06. At each charge DFT relaxed starting structures about the site, and for a full shell that stayed there a learned potential proposed more. The lowest form at the site was taken, which needn't be the lowest in the cell. Where hops were searched, it then settled, step by step, into any lower minimum that it reaches with its electrons kept, either over less than 0.2 eV or, if that minimum is no hop away, by a way no higher than its lowest hop. Values are for the settled form unless they say otherwise. A vacancy lies at that O site of the perfect film which is left over when all O are matched to those by the least movement, so it can move while trapped electrons stay on some of the same metals. An ionised one often settles at another site, and its main level then includes that move. Annealing, which wasn't done, would let an ionised one find lower sites and the glass close up further about it, and so raise its levels. A formation energy has the Fermi level at the conduction edge, counts O from ½O₂ and H from ½H₂ at rest, and has Kumagai and Oba's correction for a charge's images. A level (q/q′) is the Fermi level at which those charges tie. Levels are counted from the same method's conduction edge in the perfect cell, with its atoms at rest, so a negative one is in the gap and a positive one in the band. That edge is at Γ, from a 2×2×2 mesh. Electrons that spread over more than a quarter of the atoms are the band's, and give no value. Atoms' shares and charges, lengths and harmonic wavenumbers are r²SCAN's. A free energy adds the ideal gas and three modes for each atom that comes or goes, and no other change in the film's vibrations or edges. To see whether the glass itself had relaxed, each full shell's form was undone, with any missing O put back in the best of up to 25 holes. A form one hop away wasn't, and may include such a gain. It's the end of one of the lowest few hops, and others may end lower. In, Ga and Zn count as bonded to O within 2.65, 2.35 and 2.5 Å, and to H within 2.45, 2.2 and 2.25. A bond to O is broken or made if it passes that by 0.15 Å on both sides. Coordinates are in Å from the O, the vacant site, the H or the middle of two H.", "film's_making": "The film is modelled by 8 cubic, periodic and stoichiometric cells of 180 atoms, with no surface and no hydrogen of their own. A learned potential cooled each from a melt, at 10 K/ps from 1,900 to 700 K, at no pressure. r²SCAN relaxed the cells to zero pressure, though a cube keeps a shear stress of about 1 GPa, and aged them: it put a vacancy (neutral, and +2) or a proton at each O, or a hydride beside each metal atom, relaxed, undid that and relaxed again, and kept any form that was over 0.04 eV lower with no O–O or metal–metal bond. A wider search can still find lower ones. A sputtered or ALD film isn't made so, and its structure may differ.", "known_errors": "At 34 sites r²SCAN's search was repeated with twice the effort and another seed. Of their 60 forms, 49 kept their energy within 0.05 eV. Seven came out lower, by up to 0.4 eV (about 30% of r²SCAN's gap), and four higher, by up to 0.75. Forms in five compositions were relaxed again in cells eight times as large, in r²SCAN at the lower cutoff and with no new search. Some bare vacancies then gave their electrons to the band, and fell by 0.4 to 1.5 eV (30% of r²SCAN's gap or more), so the small cell can hold forms that a film wouldn't. They were all three neutral ones whose filled level lay within 0.3 eV of the conduction edge, three of 13 from there to 0.7, and seven of nine at +1 within 0.6, but none of 13 deeper forms. With electrons kept at the defect, 39 levels moved by 0.05 eV (root mean square; 4% of that gap), and 81 formation energies by 0.06, but 20 others, in which more than five atoms move over 0.5 Å, by 0.18 (15%). At the same structures, 16 r²SCAN levels differed in VASP by 0.04 eV, and 40 formation energies by 0.07 (root mean squares; 3 and 5% of the gap). From each method's conduction edge, 29 levels lay on average 0.57 eV higher in r²SCAN than in the RPA with G₀W₀'s edge, and 0.40 higher in HSE06 (19 and 14% of G₀W₀'s gap). DD-PBE0's and HISS's differed from the RPA's by 2 and 5% of it (root mean squares), though their gaps are 17% wider. Where the ionised vacancy barely stays at its site, how far it settles depends on the search. ", "lab_check": "We found no measured thermodynamic level or formation energy of this defect in an amorphous film, so those and their trends with composition are unchecked. In crystalline ZnO, each method makes the vacancy deep, with no stable +1 charge, as is observed. Its filled level's depth there was 32% (1.0 eV) less than its absorption peak's energy in HSE06, which misses our bar of 0.8 eV, and 9 to 11% less in DD-PBE0 and HISS. With no bar set, 53 neutral vacancies' filled levels in amorphous InGaZnO₄ were compared with the mean optical depths of states in two sorts of transistor, which were put down to vacancies only by comparison with DFT. On average HSE06's were 17 and 31% too shallow, DD-PBE0's 36 and 13% too deep, and HISS's within 15%. HSE06's gap of amorphous InGaZnO₄ is 21% under measured ones, and DD-PBE0's and HISS's are 8 to 9% over.", "cell": {"atoms": "Ga72 O108", "side_Å": 12.96, "film's_density_g/cm³": 5.26}, "site": "cell 8, site 121 (Ga4), an O that was chosen at random, apart from its cell's others", "that_O_in_the_perfect_film": {"its_metals_(and_how_many_O_each_has)": "Ga at 1.93 Å (6 O), Ga at 1.94 Å (5 O), Ga at 1.98 Å (6 O), Ga at 2.20 Å (5 O)", "Bader_charge_e": -1.34, "electron's_potential_energy_over_the_mean_at_O_eV": 0.54, "atoms_within_3.5_Å_xyz": "O 0.00 0.00 0.00; Ga -1.14 0.80 -1.34; Ga 1.14 -1.50 0.44; Ga 1.39 1.39 0.19; Ga -1.11 1.09 1.55; O -0.04 2.36 -0.76; O 2.41 -0.14 0.84; O 0.59 1.35 2.12; O -2.32 1.22 0.13; O 1.18 -2.11 -1.39; O -0.24 -2.56 1.10; O -1.62 -0.98 -2.18; O 2.50 1.29 -1.48; O -0.02 1.06 -3.06; O -2.30 -0.09 2.34; Ga -0.46 -2.42 -2.27"}, "cell's_gap_eV": {"r²SCAN": 2.52, "HSE06": 3.67, "DD-PBE0": 4.97, "HISS": 4.71, "HSE06, relaxed": 3.71}, "calculated_static_permittivity_in_the_correction": 11.1, "charges": [{"charge": "+2", "starting_structures": "25", "film's_change": {"furthest_move": "O by 0.65 Å", "move_over_0.5_Å": "1 O"}, "atoms_within_3.5_Å_xyz": "O -1.94 0.69 0.18; Ga -1.21 0.84 -1.49; Ga 1.52 1.52 0.17; Ga 1.35 -1.79 0.49; O -0.02 2.19 -0.73; O 2.21 -0.18 0.71; O 0.58 1.32 1.99; Ga -1.20 1.21 1.79; O -0.26 -2.46 1.05; O 1.19 -2.04 -1.38; O -1.57 -0.96 -2.14; O 2.51 1.33 -1.51; O -0.04 1.10 -3.09; Ga -0.44 -2.43 -2.29; O -2.40 0.02 2.49", "formation_energy_eV": {"r²SCAN": 4.41, "HSE06": 4.72, "DD-PBE0": 5.86, "HISS": 5.74, "HSE06, relaxed": 4.76}, "of_which_the_images'_correction_in_r²SCAN_eV": 0.54, "a_lower_form_one_hop_away": {"hop": "the vacancy moves", "barrier_in_r²SCAN_eV": 0.68, "formation_energy_eV": {"r²SCAN": 4.32, "HSE06": 4.73, "DD-PBE0": 5.91, "HISS": 5.91, "HSE06, relaxed": 4.77}}}, {"charge": "+1", "starting_structures": "5, of which 5 gave electrons to the conduction band", "no_form": "r²SCAN found none here, and the hybrids weren't tried."}, {"charge": "0", "starting_structures": "35, of which 8 gave electrons to the conduction band", "trapped_electrons": {"of_the_highest_filled_level": "Ga with 3 O has 26% (and gains 0.84 e), Ga with 5 O has 14% (and gains 0.36 e)", "closest_of_those_metals": "Ga–Ga at 2.73 Å, against 3.70 in the perfect film"}, "film's_change": {"furthest_move": "Ga by 0.72 Å", "move_over_0.5_Å": "1 Ga", "bonds_broken": "1 Ga–O"}, "atoms_within_3.5_Å_xyz": "Ga 0.68 -1.04 0.13; Ga -0.99 0.61 -1.27; Ga 1.50 1.57 0.15; O -0.04 2.28 -0.70; O -2.18 0.98 0.18; O 2.28 -0.06 0.74; Ga -1.24 1.22 1.75; O 0.54 1.38 2.01; O -0.23 -2.44 1.04; O 1.12 -2.09 -1.47; O -1.62 -1.03 -2.25; O 0.03 1.05 -3.04; O 2.56 1.43 -1.52; O -2.34 -0.03 2.49; Ga -0.48 -2.50 -2.35", "trapped_electrons'_Kohn–Sham_level_eV": {"r²SCAN": -1.31, "HSE06": -1.98, "DD-PBE0": -3.09, "HISS": -2.56, "HSE06, relaxed": -2.02}, "formation_energy_eV": {"r²SCAN": 4.59, "HSE06": 4.37, "DD-PBE0": 4.48, "HISS": 4.75, "HSE06, relaxed": 4.36}}], "level_(+2/0)_from_the_conduction_edge_eV": {"r²SCAN": 0.09, "HSE06": -0.17, "DD-PBE0": -0.69, "HISS": -0.5, "HSE06, relaxed": -0.2}, "that_level_with_the_lower_forms_one_hop_away_eV": {"r²SCAN": 0.13, "HSE06": -0.18, "DD-PBE0": -0.72, "HISS": -0.58, "HSE06, relaxed": -0.2}, "stable_charge_at_the_conduction_edge,_before_any_hop": {"r²SCAN": "+2", "HSE06": "0", "DD-PBE0": "0", "HISS": "0", "HSE06, relaxed": "0"}, "those_methods_agree_on_it": false, "note_on_the_runs": "A run of rough relaxations has up to four, with the time of all and the steps of the longest.", "run_times": ["rough r²SCAN relaxations of a search, in our DFT code, 22 runs (179 to 180 atoms): 46 to 507 s each on 8 vCPUs (AMD EPYC).", "relaxations with a learned potential, and not DFT, 2 runs (179 atoms): 5 to 6 s each on one shared H100.", "r²SCAN relaxation and single point, in our DFT code, 3 runs (179 to 180 atoms): 258 to 269 s each on 8 vCPUs (AMD EPYC).", "single points in HSE06, DD-PBE0, HISS, with the search for lower states, in our DFT code, 3 runs (179 to 180 atoms): 40 to 50 s each on one H200.", "HSE06 relaxation and single point, in our DFT code, 3 runs (179 to 180 atoms): 26 to 30 s each on one H200.", "rough r²SCAN relaxations of a search, in our DFT code, 2 runs (179 atoms): 336 to 445 s each on 4 vCPUs (AMD EPYC, Intel Xeon).", "the molecule O₂ in each method, in our DFT code (2 atoms): 46 s on one H200.", "r²SCAN force constants by finite differences, in our DFT code (180 atoms): 378 s on 8 vCPUs (AMD EPYC).", "single points in r²SCAN, HSE06, DD-PBE0, HISS, with the search for lower states, in our DFT code (180 atoms): 123 s on one H200.", "single points in HSE06, with the search for lower states, in our DFT code (180 atoms): 40 s on one H200."]}